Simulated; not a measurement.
{"formula": "Sr3TeSe2", "space_group": "Immm", "property": "electric field gradients and quadrupole couplings", "method": {"name": "r²SCAN+rVV10", "program": "dft", "known_error": "In our tests on 74 crystals, 83 quadrupole couplings of various elements lay typically 10% from the measured ones, and within 25% four times in five, though small ones can be far off."}, "notes": ["The gradients are for atoms at rest. Vzz is the tensor's principal value of largest size. A coupling is the size of eQVzz/h, for the isotope's tabulated quadrupole moment Q (Stone, IAEA, INDC(NDS)-0833, 2021). A site's number counts its element's sites in the structure's order.", "Spin–orbit coupling is left out, which can move the gradients at and beside Te. In our tests it moved some heavy elements' by next to nothing, and Bi's in Bi₂Se₃ by over half.", "The remaining notes are on the crystal's structure and ground state.", "The gap in r²SCAN+rVV10 is typically 20 to 30% too narrow, by our tests.", "With spin–orbit coupling a gap in r²SCAN+rVV10 is usually too narrow, so it needn't be nearer the real one than the gap without."], "caution": "Some of these results are doubtful; see the notes after them.", "values": {"sites": {"Sr1": {"Vzz_1e21_V_per_m2": -1.82, "asymmetry": 0.18, "Vzz_axis": "along b (towards a neighbouring Te)", "isotope": "87Sr", "quadrupole_coupling_size_MHz": 13.4, "highest_NQR_line_MHz": 2.22}, "Sr2": {"Vzz_1e21_V_per_m2": 1.42, "asymmetry": 0.04, "Vzz_axis": "along b (towards a neighbouring Se)", "isotope": "87Sr", "quadrupole_coupling_size_MHz": 10.5, "highest_NQR_line_MHz": 1.74}, "Te": {"Vzz_1e21_V_per_m2": 3.11, "asymmetry": 0.19}, "Se": {"Vzz_1e21_V_per_m2": 1.09, "asymmetry": 0.94}}}, "structure": {"cell": {"a": 4.504, "b": 6.409, "c": 13.557}, "sites": [["Sr", "2a", 0, 0, 0], ["Sr", "4i", 0, 0, 0.3231], ["Te", "2d", 0.5, 0, 0.5], ["Se", "4j", 0.5, 0, 0.1651]], "relaxed_in": "r²SCAN+rVV10", "starting_structure": "a calculated one from the Alexandria database"}, "ground_state": {"method": "r²SCAN+rVV10", "program": "dft", "energy_above_hull_meV_per_atom": 22, "magnetic_order": "none"}, "notes_on_the_results": {"notes": ["Where the asymmetry is near 1, Vzz's sign and axis say little.", "The remaining notes are on the crystal's structure and ground state.", "Another structure of this formula, one from OQMD in space group P-3m1, lies 7 meV per atom below the crystal."]}, "run_times": {"this_property": ["r²SCAN+rVV10 single point with electric field gradients (6 atoms, 192 k-points): 13 s on 4 vCPUs (AMD EPYC)."]}}